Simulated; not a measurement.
{"formula": "Sr4CuZnW2O12", "space_group": "P4/m", "property": "altermagnetism and spin splitting", "method": {"name": "r²SCAN+U (U = 3 eV on Cu and 3 eV on W)", "program": "dft", "known_error": "Its classing of a given order agreed with a second analysis for all 137 antiferromagnets in our tests, so it is as sure as the calculated order and structure."}, "notes": ["In the calculated order, spins are opposed in half of the Cu–Cu pairs at 5.48 Å and in all at 7.76 Å. The real crystal's pattern can be another.", "The values leave out spin–orbit coupling.", "The remaining notes are on the crystal's structure and ground state.", "In our tests on ten oxides and oxychlorides of divalent Cu, the gap in r²SCAN with a U missed measured ones by 0.4 eV on average, and was from 1.0 too narrow to 0.4 too wide.", "r²SCAN+U can choose the wrong magnetic order, or give one to a crystal that really has none."], "structure": {"cell": {"a": 5.484, "c": 8.277}, "sites": [["Sr", "4i", 0, 0.5, 0.2507], ["Cu", "1a", 0, 0, 0], ["Zn", "1d", 0.5, 0.5, 0.5], ["W", "1b", 0, 0, 0.5], ["W", "1c", 0.5, 0.5, 0], ["O", "2g", 0, 0, 0.2691], ["O", "2h", 0.5, 0.5, 0.2328], ["O", "4j", 0.2162, 0.2958, 0], ["O", "4k", 0.1938, 0.7092, 0.5]], "relaxed_in": "r²SCAN+U (U = 3 eV on Cu and 3 eV on W)", "starting_structure": "a calculated one from the Materials Project"}, "values": {"is_altermagnet": false, "largest_spin_moment_within_a_sphere_μB": 0.75}, "ground_state": {"method": "r²SCAN+U", "program": "dft", "energy_above_hull_meV_per_atom": 11, "magnetic_order": "antiferromagnetic"}, "notes_on_the_results": {"notes": ["It isn't an altermagnet, since a translation takes one spin's atoms to the other's, which makes the two spins' bands the same at every k-point. None of the orders that were searched is one."]}}